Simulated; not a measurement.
{"formula": "Rb2CeNpS6", "space_group": "Fm-3m", "property": "magnetic ground state among collinear orders", "method": {"name": "r²SCAN+rVV10", "program": "dft", "known_error": "On compounds of Ce, Yb and the actinides in our tests, it told rightly whether a magnet has a net moment or is an antiferromagnet in 29 of 41, and gave moments to 30 of 43 that have no magnetic order."}, "notes": ["The moments are spins alone, and a site's is that within a sphere whose radius is about 0.4 of its atom's shortest bond.", "The values with spin–orbit coupling rest on a further run, with no atom moved and the spins started along c. All the others leave it out. A small change in an actinide's spin doesn't show that the coupling matters little.", "r²SCAN leaves the 4f electron of trivalent Ce at the Fermi level, which can make an insulator a metal. A partly filled 4f shell has several states in r²SCAN, and a calculation can end in one that is up to 0.1 eV per atom above the lowest.", "A partly filled 5f shell has several states in r²SCAN, and a calculation can end in one that is up to 0.1 eV per atom above the lowest, with another gap and another ranking of the magnetic orders.", "The moments on neptunium are the spins alone, without the orbital moment, which opposes the spin and is usually as large or larger. The real moments on neptunium, and their order, may be quite different, or they may vanish.", "r²SCAN puts the filled 5f levels of neptunium too high and the empty ones too low, so the real gap may be much wider than r²SCAN's.", "With spin–orbit coupling a gap in r²SCAN+rVV10 is usually too narrow, so it needn't be nearer the real one than the gap without."], "caution": "Some of these results are doubtful; see the notes after them.", "values": {"magnetic_order": "antiferromagnetic", "kind_of_order_is_decided_in_this_method": true, "net_moment_μB_per_formula_unit": 0.0, "site_moments_μB": {"Np": [1.58, -1.58], "S": [0.08, -0.08]}, "with_spin_orbit": {"sizes_of_spin_moments_μB": {"Np": 1.41}}, "without_it_on_the_same_k_points": {"sizes_of_spin_moments_μB": {"Np": 1.58}}, "list_of_orders": [{"order": "the ground state's order (spins opposed in half of the Np–Np pairs at 7.36 Å)", "energy_meV_per_magnetic_atom": -6.5}, {"order": "parallel spins", "energy_meV_per_magnetic_atom": 0}, {"order": "spins opposed in 2/3 of the Np–Np pairs at 7.36 Å", "energy_meV_per_magnetic_atom": 1.0}, {"order": "no moments", "energy_meV_per_magnetic_atom": 740}]}, "structure": {"cell": {"a": 10.404}, "sites": [["Rb", "8c", 0.25, 0.25, 0.25], ["Ce", "4a", 0, 0, 0], ["Np", "4b", 0.5, 0.5, 0.5], ["S", "24e", 0.2577, 0, 0]], "relaxed_in": "r²SCAN+rVV10", "starting_structure": "a calculated one from the Alexandria database"}, "ground_state": {"method": "r²SCAN+rVV10", "program": "dft", "energy_above_hull_meV_per_atom": 146}, "notes_on_the_results": {"notes": ["By their coarse meshes of k-points, the list's energies can be several meV off.", "Spins are opposed in half of the Np–Np pairs at 7.36 Å and in all at 10.40 Å. The spins form alternating (111) layers, 6.0 Å apart. With its spins parallel, the net moment is 1.00 μB per formula unit, which counts the spin outside the spheres too.", "This is the lowest state found from four collinear starts. The list's distances and energies, per Np, are from rougher runs with fewer k-points, on the structure relaxed from parallel spins. With the full k-points, and relaxed only where that promised a gain, this state lies 6.7 meV per Np below parallel spins. Relaxing this order promised next to no gain, so its structure is the one to which the parallel start relaxed. In the list, the state at +740 is a metal.", "Its Ce comes out tetravalent, with no moment, which is doubtful in a compound without N, O, F or Cl: in our tests Ce was trivalent in all 30 such compounds that had a gap and a measured structure, though most of their formulas ask for that. So the real crystal, if it exists, may have moments on Ce, and then a narrower gap or none, whatever the method's usual error."]}}